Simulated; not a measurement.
{"formula": "CaAlSiN3", "space_group": "Cc", "property": "formation and cohesive energy", "units": {"formation energy": "eV per atom", "cohesive energy": "eV per atom"}, "notes": ["These energies are for 0 K, without zero-point motion, and without spin–orbit coupling unless their method names it.", "Al and Si are usually mixed on one site. Here they are ordered, in Cc.", "A method without structure_from relaxed the crystal itself. Its time sums all of its runs on this crystal, with any search of magnetic orders. A method with structure_from starts from that ground state, whose runs its time leaves out, and so does one with relaxed_again_from, which then relaxes the crystal by its own method. Runs on elements and free atoms, which many crystals share, are mostly left out too. Machines differ, so like runs' times can differ severalfold. K-points are counted before symmetry."], "calculated": {"the local density approximation": [{"method": "LDA", "program": "our DFT code", "notes": ["Its PAW files were made for PBE, and in tests two programs' LDA formation energies typically differed by 0.01 eV per atom, and by 0.02 in oxides."], "values": {"formation energy": -1.644}, "vCPU_hours": 0.074, "longest_run": "Our DFT code, LDA single point (12 atoms, 300 k-points): 17 s on 4 vCPUs (AMD EPYC)"}], "GGAs": [{"method": "AM05", "program": "VASP 6.6.1", "notes": ["H₂ and N₂ may have been run in smaller boxes in this functional, which moves their energies by about 4 and 3 meV per atom."], "values": {"formation energy": -1.319}}, {"method": "BLYP", "program": "our DFT code", "values": {"formation energy": -1.338}, "vCPU_hours": 0.063, "longest_run": "Our DFT code, BLYP single point with band energies (12 atoms, 72 k-points, bands at 122 k-points): 15 s on 4 vCPUs (AMD EPYC)"}, {"method": "PBE", "program": "VASP 6.6.1", "values": {"formation energy": -1.292}}, {"method": "PBE", "program": "our DFT code", "values": {"formation energy": -1.285}, "vCPU_hours": 0.072, "longest_run": "Our DFT code, PBE single point with band energies (12 atoms, 72 k-points, bands at 122 k-points): 16 s on 4 vCPUs (AMD EPYC)"}, {"method": "PBEsol", "program": "our DFT code", "values": {"formation energy": -1.417}, "vCPU_hours": 0.073, "longest_run": "Our DFT code, PBEsol single point with band energies (12 atoms, 72 k-points, bands at 122 k-points): 16 s on 4 vCPUs (AMD EPYC)"}, {"method": "PBEsol", "program": "VASP 6.6.1", "values": {"formation energy": -1.429}}, {"method": "revPBE", "program": "our DFT code", "values": {"formation energy": -1.142}, "vCPU_hours": 0.078, "longest_run": "Our DFT code, revPBE single point with band energies (12 atoms, 72 k-points, bands at 122 k-points): 16 s on 4 vCPUs (AMD EPYC)"}, {"method": "RPBE", "program": "our DFT code", "values": {"formation energy": -1.12}, "vCPU_hours": 0.078, "longest_run": "Our DFT code, RPBE single point with band energies (12 atoms, 72 k-points, bands at 122 k-points): 17 s on 4 vCPUs (AMD EPYC)"}], "GGAs with dispersion forces": [{"method": "BEEF-vdW", "program": "VASP 6.6.1", "values": {"formation energy": -1.289}}, {"method": "optB86b-vdW", "program": "VASP 6.6.1", "values": {"formation energy": -1.484}}, {"method": "optB88-vdW", "program": "VASP 6.6.1", "values": {"formation energy": -1.528}}, {"method": "PBE+D3", "program": "our DFT code", "values": {"formation energy": -1.415}, "vCPU_hours": 0.072, "longest_run": "Our DFT code, PBE+D3 single point with band energies (12 atoms, 72 k-points, bands at 122 k-points): 15 s on 4 vCPUs (AMD EPYC)"}, {"method": "rev-vdW-DF2", "program": "VASP 6.6.1", "values": {"formation energy": -1.465}}, {"method": "revPBE+D3", "program": "our DFT code", "values": {"formation energy": -1.397}, "vCPU_hours": 0.078, "longest_run": "Our DFT code, revPBE+D3 single point (12 atoms, 300 k-points): 16 s on 4 vCPUs (AMD EPYC)"}, {"method": "rVV10", "program": "VASP 6.6.1", "values": {"formation energy": -1.396}}, {"method": "vdW-DF-cx", "program": "VASP 6.6.1", "values": {"formation energy": -1.466}}, {"method": "vdW-DF2", "program": "VASP 6.6.1", "values": {"formation energy": -1.408}}, {"method": "vdW-DF3-opt2", "program": "VASP 6.6.1", "values": {"formation energy": -1.496}}], "meta-GGAs": [{"method": "LAK", "program": "VASP 6.6.1", "values": {"formation energy": -1.447}}, {"method": "MS2", "program": "VASP 6.6.1", "values": {"formation energy": -1.385}}, {"method": "OFR2", "program": "VASP 6.6.1", "notes": ["In our tests this functional took one or more elements, which it isn't run on, to energies that seem too low by over 0.1 eV per atom. A compound could do the same."], "values": {"formation energy": -1.402}}, {"method": "revTPSS", "program": "VASP 6.6.1", "notes": ["In our tests this functional took one or more elements, which it isn't run on, to energies that seem too low by over 0.1 eV per atom. A compound could do the same."], "values": {"formation energy": -1.37}}, {"method": "r²SCAN", "program": "our DFT code", "values": {"formation energy": -1.527, "cohesive energy": 5.64}, "vCPU_hours": 0.11, "longest_run": "Our DFT code, r²SCAN single point (12 atoms, 256 k-points): 17 s on 4 vCPUs (AMD EPYC)"}, {"method": "r²SCAN", "program": "VASP 6.6.1", "values": {"formation energy": -1.53, "cohesive energy": 5.65}}, {"method": "r²SCAN", "program": "ABINIT 10.8.3", "notes": ["With this program's PAW files, the formation energies of some oxides, nitrides and fluorides lay 0.04 to 0.07 eV per atom from another program's in tests."], "values": {"formation energy": -1.523}}, {"method": "r²SCAN+D3", "program": "our DFT code", "values": {"formation energy": -1.591}, "vCPU_hours": 0.097, "longest_run": "Our DFT code, r²SCAN+D3 relaxation (12 atoms, 72 k-points, 6 steps): 12 s on 4 vCPUs (AMD EPYC)"}, {"method": "r²SCAN+D4", "program": "our DFT code", "values": {"formation energy": -1.577}, "vCPU_hours": 0.12, "longest_run": "Our DFT code, r²SCAN+D4 single point with band energies (12 atoms, 72 k-points, bands at 122 k-points): 14 s on 16 vCPUs (AMD EPYC)"}, {"method": "r²SCAN+rVV10", "program": "our DFT code", "values": {"formation energy": -1.584, "cohesive energy": 5.78}, "vCPU_hours": 0.12, "longest_run": "Our DFT code, r²SCAN+rVV10 single point (12 atoms, 72 k-points, spin-polarised): 11 s on 4 vCPUs (AMD EPYC)"}, {"method": "r²SCAN-L", "program": "VASP 6.6.1", "notes": ["In our tests this functional took one or more elements, which it isn't run on, to energies that seem too low by over 0.1 eV per atom. A compound could do the same."], "values": {"formation energy": -1.422}}, {"method": "SCAN", "program": "VASP 6.6.1", "values": {"formation energy": -1.548}}], "hybrid functionals": [{"method": "B3LYP", "program": "our DFT code", "values": {"formation energy": -1.462}, "vCPU_hours": 0.3, "longest_run": "Our DFT code, B3LYP relaxation (12 atoms, 24 k-points, 6 steps): 18 s on 16 vCPUs (AMD EPYC)"}, {"method": "HSE06", "program": "our DFT code", "values": {"formation energy": -1.39}, "vCPU_hours": 0.36, "longest_run": "Our DFT code, r²SCAN single point with band energies (12 atoms, 72 k-points, bands at 122 k-points): 29 s on 16 vCPUs (Intel Xeon)"}, {"method": "HSE06", "program": "VASP 6.6.1", "values": {"formation energy": -1.396}}, {"method": "HSE06+D3", "program": "our DFT code", "values": {"formation energy": -1.533}, "vCPU_hours": 0.31, "longest_run": "Our DFT code, HSE06+D3 relaxation (12 atoms, 24 k-points, 5 steps): 17 s on 16 vCPUs (Intel Xeon)"}, {"method": "HSEsol", "program": "our DFT code", "values": {"formation energy": -1.499}, "vCPU_hours": 0.65, "longest_run": "Our DFT code, HSEsol relaxation (12 atoms, 24 k-points, 5 steps): 72 s on 16 vCPUs (AMD EPYC)"}, {"method": "PBE0", "program": "our DFT code", "values": {"formation energy": -1.401}, "vCPU_hours": 0.3, "longest_run": "Our DFT code, PBE0 relaxation (12 atoms, 24 k-points, 4 steps): 21 s on 16 vCPUs (AMD EPYC)"}, {"method": "r²SCAN0", "program": "our DFT code", "values": {"formation energy": -1.564}, "vCPU_hours": 0.4, "longest_run": "Our DFT code, r²SCAN0 single point with band energies (12 atoms, 48 k-points, bands at 1 k-point): 33 s on 16 vCPUs (Intel Xeon)"}, {"method": "r²SCANh", "program": "our DFT code", "values": {"formation energy": -1.542}, "vCPU_hours": 0.26, "longest_run": "Our DFT code, r²SCANh relaxation (12 atoms, 24 k-points, 5 steps): 24 s on 16 vCPUs (AMD EPYC)"}]}, "notes_on_the_results": {"notes": ["The starting structure is a guess, made by putting its elements into the structure of NaSi2N3 from the Materials Project, with 12 atoms in the primitive cell."]}}